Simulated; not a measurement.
{"title": "On fluorinated wurtzite ZnO(10-10), with 11.9 F per nm², one Zn atom takes 1 NMe₃", "sort": "ligand addition", "process": "A model of a step in thermal atomic layer etching. Materials and reagents are varied systematically, so this pair needn't be a known or workable etch.", "surface": "fluorinated wurtzite ZnO(10-10), with 11.9 F per nm². The reacting atom is one of the top Zn atoms, chosen for its bonds to F. It starts with 4 F and 1 O as neighbours, of which no F is terminal.", "notation": "Each energy is that of its equation's right side less the left, so it's negative where energy is released. What isn't in square brackets is a gas. NMe₃ is trimethylamine.", "series": [{"series": "On fluorides and fluorinated surfaces, a metal atom takes 1 NMe₃", "what_changes": "the surface", "here": "fluorinated wurtzite ZnO(10-10), with 11.9 F per nm²"}, {"series": "On fluorinated wurtzite ZnO(10-10), with 11.9 F per nm², one Zn atom takes 1 of a neutral base", "what_changes": "the ligand", "here": "NMe₃"}, {"series": "On fluorinated wurtzite ZnO(10-10), with 11.9 F per nm², one Zn atom takes one NMe₃ after another", "what_changes": "their number", "here": 1}], "method": {"slab": "The slab was cut from the bulk crystal, with 4 bilayers, of which the lowest 2 are held. Some of the top layer's O were each exchanged for two F, at places that were sought with the learned potential PET-MAD and ranked in r²SCAN+rVV10. That layer is an oxyfluoride, with about a quarter of the F below the surface. Its back has the same ending, which is held too. For this record DFT relaxed all but the 72 held atoms of the slab's 144 (Zn₆₄O₄₈F₃₂), in a periodic cell of 12.23 by 12.23 Å at 116° (1.34 nm²) that is 32.5 Å high.", "dft": "Plane-wave PAW DFT in our DFT code, with a cutoff of 570 eV (around which the plane waves fade out), the Γ point alone, Gaussian smearing of 0.02 eV and a dipole correction. Each gas is one molecule in a box, at the same cutoff. Structures were converged on r²SCAN+rVV10's own forces, to 0.03 eV/Å unless a doubt says otherwise, by our optimiser, in which a learned potential only chooses the next point. Each energy is then a single point with a search for lower electronic states, magnetic ones included. The values in HSE06-D3(BJ), rev-vdW-DF2, RPBE and ωB97M-V are such single points on r²SCAN+rVV10's structures, and not those methods' own minima or saddles. RPBE has no dispersion term, so can put a state that dispersion binds, as it does a large adsorbed molecule, far too high.", "search": "Each changed surface was searched with the potential PET-MAD-S 1.6, learned from r²SCAN without spin, with D3(BJ) added, in 144 to 624 relaxations from random starts, short hot dynamics, ligands placed anew and hops of anions. Only forms in which every ligand is whole and bonded to the reacting atom, and no other metal atom has moved by over 1.6 Å, were counted. Those counts include a deeper search, from new starts and with more moves of anions, for the surface without its Zn atom and 2 F. The vacancy was also searched without the limit on moves, which gained 0.1 eV at most. More starts were then made from these states' forms and their relatives' (with other ligands, or more or fewer, on this slab or a like one), and most were first relaxed and ranked with a second learned potential. Such a start led DFT to the given form of [the surface with 1 NMe₃ on its Zn atom]. This record's counts and times leave out that ranking, and the starts that weren't kept. Molecules' shapes and spins were searched with the learned potential OrbMol-v2. DFT relaxed the lowest one or few of each, and its own lowest is given. A lower form may exist."}, "known_errors": ["This sort of step hasn't been checked against measurements on surfaces.", "A search with twice the effort and another seed led DFT to a form of one of the changed surfaces over 0.1 eV lower in 11 of 46 repeated cases (by up to 1.33 eV). Those repeats were made without any deeper search. On halides, slabs with 1.5 to 2.1 times the atoms changed 12 cases' energies by 0.076 eV on average (2.1% of their mean size), and by at most 0.22. VASP, on the same structures and where it found the same total moments, changed 26 cases' energies by 0.035 eV on average (1.3% of their mean size), and by at most 0.18. A finer k-mesh changed 24 cases' energies by 0.007 eV on average (0.2% of their mean size), and by at most 0.08.", "With two or more ligands on the atom, one search alone can miss a far lower form. ", "Molecules and crystals passed our check of the changes between like cases, against measured or tabulated enthalpies, which include the vibrations that these energies lack. r²SCAN+rVV10's mean errors, with their shares of the enthalpies' mean size, were 0.17 eV (5%) for 19 sublimations of halides, 0.10 eV (9%) for 13 gaseous dimers and adducts, 0.31 eV (33%) for 9 gas reactions that each exchange two to four F for Cl (half of it from InF₃ alone) and 0.33 eV (35%) for 4 reactions that form gaseous acetylacetonates. In the first two groups its values mostly lie above the enthalpies. On r²SCAN+rVV10's structures the four shares were 4, 8, 50 and 52% in HSE06-D3(BJ); 11, 10, 39 and 46% in rev-vdW-DF2; 43, 42, 41 and 53% in RPBE; 4, 5, 35 and 24% in ωB97M-V.", "Energies are electronic ones, extrapolated to no smearing, with no zero-point, thermal or entropy terms and no spin–orbit coupling. They hold for this slab and coverage, and the slab's size wasn't varied for this case.", "These are differences between minima. No barrier was calculated, nor any decomposition of the ligands, and each gas is the one written molecule, though some would condense or form larger ones."], "values": [{"quantity": "energy to take up the last ligand", "definition": "[the starting surface] + NMe₃ → [the surface with 1 NMe₃ on its Zn atom]", "eV": {"r²SCAN+rVV10": -1.86, "HSE06-D3(BJ)": -1.49, "rev-vdW-DF2": -1.41, "RPBE": -0.21, "ωB97M-V": -1.82}, "agreement": "The 4 methods with dispersion agree on the sign, and span 0.45 eV, or 24% of r²SCAN+rVV10's value. RPBE, without dispersion, has the same sign as r²SCAN+rVV10."}, {"quantity": "energy for the atom to leave with its ligands", "definition": "[the surface with 1 NMe₃ on its Zn atom] → [the surface without its Zn atom and 2 F] + ZnF₂(NMe₃)", "eV": {"r²SCAN+rVV10": 3.47, "HSE06-D3(BJ)": 3.05, "rev-vdW-DF2": 2.66, "RPBE": 0.99, "ωB97M-V": 3.4}, "agreement": "The 4 methods with dispersion agree on the sign, and span 0.81 eV, or 23% of r²SCAN+rVV10's value. RPBE, without dispersion, has the same sign as r²SCAN+rVV10."}, {"quantity": "energy for the atom to leave as its plain halide", "definition": "[the starting surface] → [the surface without its Zn atom and 2 F] + ZnF₂", "eV": {"r²SCAN+rVV10": 2.76, "HSE06-D3(BJ)": 2.6, "rev-vdW-DF2": 2.21, "RPBE": 1.41, "ωB97M-V": 2.68}, "agreement": "The 4 methods with dispersion agree on the sign, and span 0.55 eV, or 20% of r²SCAN+rVV10's value. RPBE, without dispersion, has the same sign as r²SCAN+rVV10."}, {"quantity": "energy of the whole removal from this site", "definition": "[the starting surface] + NMe₃ → [the surface without its Zn atom and 2 F] + ZnF₂(NMe₃)", "eV": {"r²SCAN+rVV10": 1.61, "HSE06-D3(BJ)": 1.56, "rev-vdW-DF2": 1.26, "RPBE": 0.78, "ωB97M-V": 1.59}, "agreement": "The 4 methods with dispersion agree on the sign, and span 0.35 eV, or 22% of r²SCAN+rVV10's value. RPBE, without dispersion, has the same sign as r²SCAN+rVV10."}], "notes": ["With 1 NMe₃, 1 of the surface's own O has changed site. That state's energy includes this, on which the methods can differ much.", "With 1 NMe₃, the Zn atom has moved 4.7 Å from its site, and is already partly removed.", "Around the vacancy, 1 of the surface's own O has changed site. That state's energy includes this, on which the methods can differ much."], "states": {"about": "All of these are r²SCAN+rVV10's, unless a key names another method. An atom's number is its place in the cell, and a bonded neighbour is any atom within about 1.3 times the sum of the covalent radii. A slab's gap and edges are those of the whole thin slab at its k-points, surface states and underside included, so they aren't the material's own. Where a molecule has no bound empty level, its LUMO is a state of its box. The dipole is the whole cell's, and is positive where its positive end is on top. Numbers differ from state to state. Positions are those of the reacting atom, its ligands and their bonded neighbours, or of the atoms around a vacancy, with the vacuum along +z.", "each": [{"state": "the starting surface", "formula": "Zn₆₄O₄₈F₃₂", "bonded_neighbours_Å": {"Zn131": "F139 1.92, F144 1.94, F122 2.08, F107 2.23, O117 2.01"}, "bonds_that_tie_it_to_the_surface_Å": {"Zn131": [1.92, 1.94, 2.01, 2.08, 2.23]}, "bader_charges_e": {"Zn131": 1.46}, "gap_eV": {"r²SCAN+rVV10": 1.79, "HSE06-D3(BJ)": 3.08}, "band_edges_from_the_vacuum_eV": {"r²SCAN+rVV10": {"highest_filled": -7.93, "lowest_empty": -6.14}, "HSE06-D3(BJ)": {"highest_filled": -8.88, "lowest_empty": -5.8}}, "dipole_e_Å": -0.04, "positions_Å": "F107 -1.09 4.79 15.83; O117 0.61 7.13 16.27; F122 1.87 4.48 16.88; Zn131 0.19 5.58 17.47; F139 -0.90 4.21 18.26; F144 0.99 6.71 18.82"}, {"state": "the surface with 1 NMe₃ on its Zn atom", "formula": "Zn₆₄C₃H₉NO₄₈F₃₂", "other_starts_relaxed_by_dft_lie_higher_by_eV": [0.6, 0.63, 0.66, 0.76], "bonded_neighbours_Å": {"Zn131": "O126 1.92, N145 1.97, F144 1.98, F138 2.05"}, "bonds_that_tie_it_to_the_surface_Å": {"Zn131": [1.92, 1.98, 2.05]}, "ligands'_bonds_to_metal_atoms_Å": ["NMe₃: N145–Zn131 1.97"], "rise_from_its_starting_place_Å": 1.28, "bader_charges_e": {"Zn131": 1.33, "N145": -1.07, "sum over the ligands": 0.23}, "gap_eV": {"r²SCAN+rVV10": 1.83, "HSE06-D3(BJ)": 3.12}, "band_edges_from_the_vacuum_eV": {"r²SCAN+rVV10": {"highest_filled": -6.04, "lowest_empty": -4.21}, "HSE06-D3(BJ)": {"highest_filled": -6.93, "lowest_empty": -3.81}}, "dipole_e_Å": 1.41, "positions_Å": "O126 -0.72 10.17 17.06; Zn131 0.17 10.05 18.75; F138 2.22 10.00 18.70; F144 0.42 8.13 18.38; N145 0.04 10.81 20.57; C146 -1.36 10.99 21.02; C147 0.75 12.11 20.59; C148 0.74 9.86 21.47; H149 -1.36 11.34 22.06; H150 -1.85 11.72 20.38; H151 -1.89 10.04 20.96; H152 0.76 12.50 21.61; H153 1.77 11.98 20.23; H154 0.23 12.82 19.94; H155 0.73 10.25 22.49; H156 1.76 9.73 21.13; H157 0.22 8.90 21.45"}, {"state": "NMe₃", "formula": "C₃H₉N", "bader_charges_e": {"N1": -1.03}}, {"state": "the surface without its Zn atom and 2 F", "formula": "Zn₆₃O₄₈F₃₀", "other_starts_relaxed_by_dft_lie_higher_by_eV": [0.12, 0.54, 0.57], "bonded_neighbours_Å": {"F141": "Zn113 2.04, Zn101 2.05, Zn132 2.16", "F122": "Zn110 1.92, Zn115 1.98", "Zn113": "O126 1.84, O97 1.94, F124 1.99, F141 2.04", "Zn112": "O127 1.84, O95 1.94, F124 1.99, F106 2.04", "Zn101": "O99 1.93, O79 1.94, O76 1.96, F141 2.05", "Zn135": "O128 1.86, O120 1.96, F139 1.93, F106 2.23", "Zn91": "O78 1.94, O96 1.94, O76 1.95, F106 2.04", "O117": "Zn90 1.93, Zn109 1.94, Zn132 1.97, Zn130 2.05"}, "gap_eV": {"r²SCAN+rVV10": 1.8, "HSE06-D3(BJ)": 3.09}, "dipole_e_Å": 0.03, "positions_Å": "Zn91 -0.54 4.08 14.19; Zn101 1.22 6.85 14.25; Zn112 -2.98 5.39 16.13; Zn113 -1.09 8.41 16.19; O117 2.30 10.07 16.04; F122 2.46 4.15 17.10; Zn135 -1.55 2.36 17.23; F141 0.70 7.43 16.14"}, {"state": "ZnF₂(NMe₃)", "formula": "ZnC₃H₉NF₂", "bonded_neighbours_Å": {"Zn1": "F3 1.77, F2 1.77, N4 2.11"}, "bader_charges_e": {"Zn1": 1.34, "F2": -0.74, "F3": -0.74, "N4": -1.07}, "homo_lumo_gap_eV": {"r²SCAN+rVV10": 5.58, "HSE06-D3(BJ)": 6.61}, "positions_Å": "Zn1 7.16 8.17 9.19; F2 7.56 6.56 9.82; F3 6.15 9.62 9.10; N4 8.76 8.47 7.86; C5 8.71 7.39 6.87; C6 8.67 9.78 7.19; C7 10.00 8.37 8.64; H8 7.79 7.47 6.29; H9 8.72 6.43 7.39; H10 9.56 7.44 6.18; H11 7.73 9.85 6.65; H12 9.51 9.92 6.50; H13 8.68 10.57 7.95; H14 10.04 9.18 9.37; H15 10.88 8.44 7.99; H16 10.01 7.41 9.16"}, {"state": "ZnF₂", "formula": "ZnF₂", "bonded_neighbours_Å": {"Zn1": "F3 1.71, F2 1.71"}, "bader_charges_e": {"Zn1": 1.36, "F3": -0.68}}]}, "run_times": ["r²SCAN+rVV10 relaxation in our DFT code, with the learned potential PET-MAD choosing the steps, 13 runs (141 to 157 atoms): 41 to 489 s each on 16 vCPUs (AMD EPYC, AMD EPYC 9755, Intel Xeon, Intel Xeon 6975P-C).", "r²SCAN+rVV10 single point in our DFT code, with a search for lower electronic states, 13 runs (141 to 157 atoms): 67 to 335 s each on 16 vCPUs (AMD EPYC, AMD EPYC 9755, Intel Xeon, Intel Xeon 6975P-C).", "search for low forms with the learned potential PET-MAD and D3(BJ), 6 runs (141 to 157 atoms): 1,635 to 4,819 s each on 16 vCPUs (AMD EPYC).", "search for low forms with the learned potential PET-MAD and D3(BJ) (144 atoms): 1,918 s on 32 vCPUs (AMD EPYC).", "rev-vdW-DF2 single point in our DFT code, with a search for lower electronic states, 4 runs (141 to 157 atoms): 48 to 149 s each on 16 vCPUs (AMD EPYC, AMD EPYC 9755, Intel Xeon 6975P-C).", "RPBE single point in our DFT code, with a search for lower electronic states, 4 runs (141 to 157 atoms): 33 to 242 s each on 16 vCPUs (AMD EPYC, AMD EPYC 9755, AMD EPYC 9R45).", "HSE06-D3(BJ) single point in our DFT code, with a search for lower electronic states (144 atoms): 15 s on one H200.", "ωB97M-V single point in our DFT code, with a search for lower electronic states (144 atoms): 29 s on one H200.", "HSE06-D3(BJ) single point in our DFT code, with a search for lower electronic states (157 atoms): 20 s on one H100.", "ωB97M-V single point in our DFT code, with a search for lower electronic states (157 atoms): 38 s on one H100.", "search for a molecule's low forms with the learned potential OrbMol-v2, 3 runs (3 to 16 atoms): 10 to 26 s each on 8 vCPUs (AMD EPYC, Intel Xeon).", "r²SCAN+rVV10 relaxation of a molecule in our DFT code, with the learned potential OrbMol-v2 choosing the steps, 3 runs (3 to 16 atoms): 16 to 61 s each on 16 vCPUs (AMD EPYC).", "r²SCAN+rVV10 single point of a molecule in our DFT code, with a search for lower electronic states, 3 runs (3 to 16 atoms): 30 to 179 s each on 8 vCPUs (AMD EPYC, Intel Xeon).", "rev-vdW-DF2 single point of a molecule in our DFT code, with a search for lower electronic states, 3 runs (3 to 16 atoms): 16 to 59 s each on 8 vCPUs (AMD EPYC).", "RPBE single point of a molecule in our DFT code, with a search for lower electronic states, 3 runs (3 to 16 atoms): 10 to 40 s each on 8 vCPUs (AMD EPYC).", "HSE06-D3(BJ) single point of a molecule in our DFT code, with a search for lower electronic states, 2 runs (3 to 13 atoms): 22 to 30 s each on 8 vCPUs (AMD EPYC).", "ωB97M-V single point of a molecule in our DFT code, with a search for lower electronic states, 2 runs (3 to 13 atoms): 60 to 89 s each on 8 vCPUs (AMD EPYC).", "HSE06-D3(BJ) single point in our DFT code, with a search for lower electronic states, 2 runs (141 atoms): 345 to 509 s each on 16 vCPUs (AMD EPYC, Intel Xeon).", "ωB97M-V single point in our DFT code, with a search for lower electronic states, 2 runs (141 atoms): 937 to 1,202 s each on 16 vCPUs (AMD EPYC).", "HSE06-D3(BJ) single point of a molecule in our DFT code, with a search for lower electronic states (16 atoms): 106 s on 16 vCPUs (Intel Xeon).", "ωB97M-V single point of a molecule in our DFT code, with a search for lower electronic states (16 atoms): 142 s on 16 vCPUs (Intel Xeon)."]}